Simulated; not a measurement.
{"formula": "YPd8Cu4", "space_group": "I4/mmm", "property": "electric field gradients and quadrupole couplings", "method": {"name": "r²SCAN", "program": "our DFT code", "known_error": "In our tests on 74 crystals, 83 quadrupole couplings of various elements lay typically 10% from the measured ones, and within 25% four times in five, though small ones can be far off."}, "notes": ["The gradients are for atoms at rest. Vzz is the tensor's principal value of largest size. A coupling is the size of eQVzz/h, for the isotope's tabulated quadrupole moment Q (Stone, IAEA, INDC(NDS)-0833, 2021). A site's number counts its element's sites in the structure's order."], "caution": "Some of these results are doubtful; see the notes after them.", "structure": {"cell": {"a": 8.835, "c": 4.954}, "sites": [["Y", "2a", 0, 0, 0], ["Pd", "8i", 0.3468, 0, 0], ["Pd", "8j", 0.2825, 0.5, 0], ["Cu", "8f", 0.25, 0.25, 0.25]], "relaxed_in": "r²SCAN", "starting_structure": "a calculated one from the Alexandria database"}, "values": {"sites": {"Y": {"Vzz_1e21_V_per_m2": -0.94, "asymmetry": 0.0}, "Pd1": {"Vzz_1e21_V_per_m2": 2.41, "asymmetry": 0.47, "isotope": "105Pd", "quadrupole_coupling_size_MHz": 38.5, "highest_NQR_line_MHz": 11.1}, "Pd2": {"Vzz_1e21_V_per_m2": -2.59, "asymmetry": 0.7, "isotope": "105Pd", "quadrupole_coupling_size_MHz": 41.3, "highest_NQR_line_MHz": 11.5}, "Cu": {"Vzz_1e21_V_per_m2": 1.85, "asymmetry": 0.18, "Vzz_axis": "at 45° to its shortest bond (to Cu)", "isotope": "63Cu", "quadrupole_coupling_size_MHz": 9.85, "highest_NQR_line_MHz": 4.95}}}, "ground_state": {"method": "r²SCAN", "program": "our DFT code", "energy_above_hull_meV_per_atom": 13, "magnetic_order": "none"}, "notes_on_the_results": {"notes": ["By Löwdin's projections, Cu's d orbitals hold 9.76 electrons, and dxy + dx²−y² − (dxz + dyz)/2 − dz² is −0.02, with z along the axis of Vzz. These counts move charge from anions to cations, so they compare only between sites with like neighbours, and to about 0.03 electron. A positive imbalance makes Vzz more positive, but uneven p orbitals, which aren't counted, often outweigh it.", "The gradient at Pd1 and Pd2 is what is left of large parts that cancel. In our repeats of gradients over 0.3 × 10²¹ V/m² that passed our other checks, our DFT code's and VASP's sizes differed by over a quarter at 3 of 36 sites of Pd and 12 of 55 of Pt.", "At Y, Pd1 and Pd2, a coarser mesh of k-points may change the gradient by up to a quarter, or by 0.04 × 10²¹ V/m² where it is small."]}, "run_times": {"this_property": ["Our DFT code, r²SCAN single point with electric field gradients (13 atoms, 1,215 k-points): 20 s on 16 vCPUs (AMD EPYC).", "Our DFT code, r²SCAN single point with electric field gradients (13 atoms, 500 k-points): 28 s on 4 vCPUs (AMD EPYC).", "Our DFT code, r²SCAN single point (13 atoms, 500 k-points): 43 s on 4 vCPUs (AMD EPYC).", "Together these used 10 vCPU-minutes."]}}